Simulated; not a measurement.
{"subject": "A step of wet etching: the Si–O bond of Si(OSiH₃)₂(CH₃)–OSiH₃, attacked in water by OH⁻ with N(CH₃)₄⁺, with 3 further water molecules", "context": "The cluster is a free molecule that stands for one site of a low-k organosilicate, with no lattice to hold it. The etchant is met in concentrated TMAH. Clusters and etchants are crossed systematically, so this needn't be a workable etch, and one step's rate isn't a film's etch rate.", "cluster_smiles": "C[Si:1](O[SiH3])(O[SiH3])[O:2][SiH3]", "etchant_smiles": "[OH-:3].C[N+](C)(C)C", "numbered_atoms": "1 is the centre, 2 leaves it, and 3 or an atom like it attacks. Protons on N, O, S and halogens are free to move, so the names are of the starting forms.", "total_charge": 0, "method": {"search": "A learned potential (OrbMol-v2), with a correction for the solvent that we fitted to DFT, searched at random for the complexes, intermediates and saddles, with protons passing directly or by way of the other molecules. It kept only paths on which the named etchant breaks the named bond, though a water may bind the centre too, and which leave the cluster's other bonds whole. So an attack by another of the molecules, on another bond or on a capping group may be faster. Most of that search ran on a quicker network that we taught to copy the potential, which then refined the lowest. All structures are closed shells, so no path by way of radicals, or of the solid's own electrons and holes, was searched.", "structures_and_vibrations": "B3LYP-D4 in PySCF, in a C-PCM continuum of water with SMD's radii (but at least 2 Å for metals), then converged the lowest candidates, followed each saddle downhill to both its ends by relaxations in short steps, and gave the vibrations, by differences of its forces. Its basis is def2-SVP on H to F, and def2-TZVP on heavier atoms without the main groups' f functions, with diffuse functions on N, chalcogens and halogens. Every structure, vibration and energy here is from DFT or beyond. ", "energies": "Final energies are single points by PySCF, in the def2-TZVPD basis with density fitting, in SMD's continuum of water at 25 °C, with SMD18's radii for Br and I and at least 2 Å for each metal. Elements past Kr have def2's scalar-relativistic core potentials, and there is no other relativity, no spin–orbit coupling and no counterpoise correction. The second continuum is C-PCM, with 1.2 times the van der Waals radii (1.32 Å for H, and at least 2.4 Å for metals) and no surface tensions. The values in a vacuum are on the same structures. There most ions with two or more negative charges don't bind their last electrons, which only the basis holds in. CCSD(T) is a composite estimate of its basis limit in a vacuum, with ωB97M-V's solvation energy added: Hartree–Fock in quadruple zeta, MP2's correlation extrapolated from triple and quadruple zeta (both by PySCF), and Psi4's DLPNO-CCSD(T) less its local MP2 in triple zeta, with its normal cut-offs, but for a tight one on pairs and looser ones on triples. The bases are jun-cc-pV(n+d)Z for H, B to F and Al to Cl, cc-pwCVnZ for the d block, and aug-cc-pwCVnZ less its highest diffuse shell for the heavier p block, with core potentials from Cu on. The d block's outer cores and the heavier p block's d shells are correlated, and other cores are frozen. On 14 small reactions of ours, the local approximation was 0.014 eV (0.6% of their mean size) from canonical CCSD(T) on average, and at most 0.04 eV (3%), and bound every complex a little too weakly.", "charges_and_bond_orders": "Charges, Wiberg's bond orders (both in intrinsic atomic orbitals) and frontier levels are ωB97M-V's in SMD. Atoms are numbered by their lines in that point's own structure, and angles are in degrees.", "free_energies": "A free energy adds to each method's energy the zero-point and thermal terms of a rigid rotor and harmonic oscillator, with Grimme's free-rotor entropy for soft modes, at 1 mol/L. Each state is the lowest arrangement that was found for it, with no symmetry number or entropy of conformers, so values are for one bond. Changes of conformer and of hydrogen bonds, the moves of protons away from an intermediate's centre or within the reactants' and products' complexes, and a metal's uptake of water are all taken to be fast.", "barriers_and_rates": "The barrier is the largest rise in free energy along the path, from the separate reactants, their complex, or any intermediate that is reached before that rise's top. B3LYP-D4, with estimated thermal terms, judges which minima off the path are so reached. But where such a minimum seemed deep enough to raise the barrier, and its way in lay within about 30 kJ/mol of that top, ωB97M-V at 25 °C settles it for all methods. Every method's barrier is along the path that is lowest by ωB97M-V, which needn't be its own lowest. Rates are Eyring's, with no tunnelling or recrossing. The continuum is that of pure water at 25 °C at every temperature, which is a rough stand-in for a hot or concentrated bath, and its own entropy is counted in the energy. Bringing molecules together costs a gas's entropy here, so a barrier from the separate reactants probably grows too fast with temperature, by roughly 15 kJ/mol in 100 K, and these rates give no reliable activation energy."}, "known_errors": "These calculations missed their check against measurements, in every method. On 31 measured rates of molecules in water, ωB97M-V's barriers are 13 kJ/mol (17%) off on average, which is over a hundredfold in rate. It orders 49 of 53 clearly different pairs of molecules' rates rightly, but its differences are about as far off as the measured ones are large. Against 19 etch rates of Si, Ge and their compounds, each taken as one site's barrier, it's 27 kJ/mol (30%) off, and orders only 16 of 21 clear pairs rightly, so it doesn't predict selectivities. Its 22 activation energies are 30 kJ/mol (51%) too low on average. No molecule tested an oxidation, fluoride's attack on Si, or any bond of Si or Ge but Si–O, and nothing tested HfO₂, ZrO₂, a low-k film or any III–V compound but AlN. For Si–O bonds, ωB97M-V's barriers are 13 kJ/mol (19%) too high on average for four methylsiloxanes with H₃O⁺ and OH⁻, but 30 (30%) too low against six etch rates of silica. Water's own path also runs in such a bath, so a barrier above water's doesn't mean that this etchant slows the step. In our own tests, three new searches in place of the one, with an earlier and less thorough way of following them up, moved 102 barriers by 4 kJ/mol (6%) on average, 13 of them by over 10, and by at most 26. Converging and vibrating the structures again in a triple-zeta basis on every atom moved 21 smaller cases' barriers by 1.2 kJ/mol (1.4%) on average, and by at most 4. The forces leave out the grid's response. Adding it, on a finer grid, moved 34 structures' free energies by 0.3 kJ/mol on average (0.4% of a typical barrier), and by at most 3.", "separate_reactants": {"about": "The zero of every level is the cluster alone at 1 mol/L, and the etchant together with its waters at 1 mol/L, each in the continuum. That leaves out the coming together of C₄H₁₂N⁺ and OH⁻ from a dilute bath, whose free energy is +6 kJ/mol by ωB97M-V at 1 mol/L, from three waters round each.", "cluster": {"centre": "Si2", "centre's_charge": 1.84, "centre's_neighbours": [{"atoms": "Si2–O7", "group": "O(Si), which leaves", "length_ang": 1.637, "bond_order": 0.72, "charge": -1.01, "hydrogen_bonds_accepted": 0}, {"atoms": "Si2–C1", "group": "CH₃", "length_ang": 1.834, "bond_order": 0.82, "charge": -0.93, "angle_from_the_leaving_atom": 111}, {"atoms": "Si2–O3", "group": "O(Si)", "length_ang": 1.637, "bond_order": 0.72, "charge": -1.01, "hydrogen_bonds_accepted": 0, "angle_from_the_leaving_atom": 108}, {"atoms": "Si2–O5", "group": "O(Si)", "length_ang": 1.637, "bond_order": 0.72, "charge": -1.01, "hydrogen_bonds_accepted": 0, "angle_from_the_leaving_atom": 108}], "highest_filled_eV": -10.901, "lowest_empty_eV": 0.839}, "etchant_with_its_waters": {"molecules": "C₄H₁₂N⁺ + OH⁻ + 3 H₂O", "highest_filled_eV": -9.823}}, "mechanism": "associative: the centre takes a new group, and the bond breaks afterwards", "lowest_path_found": [{"point": "the reactants' complex", "molecules": "Si₄CH₁₂O₃ + C₄H₁₂N⁺ + OH⁻ + 3 H₂O", "free_energy_at_25_C_kJ_per_mol": {"ωB97M-V": 31.7, "PBE0-D3(BJ)": 31.2, "r²SCAN-D4": 32.7, "LC-ωPBE-D3(BJ)": 32.2, "ωB97M-V in C-PCM": 38.4}, "energy_without_thermal_terms_by_ωB97M-V_kJ_per_mol": -37.2, "centre": "Si2", "centre's_charge": 1.83, "centre's_neighbours": [{"atoms": "Si2–O7", "group": "O(Si), which leaves", "length_ang": 1.644, "bond_order": 0.71, "charge": -1.0, "hydrogen_bonds_accepted": 1}, {"atoms": "Si2–C1", "group": "CH₃", "length_ang": 1.833, "bond_order": 0.83, "charge": -0.93, "angle_from_the_leaving_atom": 110}, {"atoms": "Si2–O3", "group": "O(Si)", "length_ang": 1.644, "bond_order": 0.71, "charge": -1.0, "hydrogen_bonds_accepted": 1, "angle_from_the_leaving_atom": 108}, {"atoms": "Si2–O5", "group": "O(Si)", "length_ang": 1.63, "bond_order": 0.73, "charge": -1.0, "hydrogen_bonds_accepted": 0, "angle_from_the_leaving_atom": 108}]}, {"point": "saddle 1", "what": "Between the two ends of its descents, Si2–O15 forms.", "unstable_mode_per_cm": "131i", "that_mode_mostly_changes": ["Si2–O15"], "free_energy_at_25_C_kJ_per_mol": {"ωB97M-V": 53.6, "PBE0-D3(BJ)": 59.9, "r²SCAN-D4": 55.2, "LC-ωPBE-D3(BJ)": 58.6, "ωB97M-V in C-PCM": 51.6}, "energy_without_thermal_terms_by_ωB97M-V_kJ_per_mol": -24.8, "centre": "Si2", "centre's_charge": 1.78, "centre's_neighbours": [{"atoms": "Si2–O7", "group": "O(Si), which leaves", "length_ang": 1.643, "bond_order": 0.71, "charge": -1.0, "hydrogen_bonds_accepted": 0}, {"atoms": "Si2–C1", "group": "CH₃", "length_ang": 1.856, "bond_order": 0.8, "charge": -0.9, "angle_from_the_leaving_atom": 119}, {"atoms": "Si2–O3", "group": "O(Si)", "length_ang": 1.646, "bond_order": 0.71, "charge": -1.0, "hydrogen_bonds_accepted": 0, "angle_from_the_leaving_atom": 115}, {"atoms": "Si2–O5", "group": "O(Si)", "length_ang": 1.689, "bond_order": 0.64, "charge": -1.02, "hydrogen_bonds_accepted": 0, "angle_from_the_leaving_atom": 99}, {"atoms": "Si2–O15", "group": "OH", "length_ang": 2.475, "bond_order": 0.17, "charge": -0.89, "hydrogen_bonds_accepted": 2, "angle_from_the_leaving_atom": 77}]}, {"point": "intermediate 1", "what": "an adduct", "molecules": "Si₄CH₁₃O₄⁻ + C₄H₁₂N⁺ + 3 H₂O", "free_energy_at_25_C_kJ_per_mol": {"ωB97M-V": 14.2, "PBE0-D3(BJ)": 23.5, "r²SCAN-D4": 20.6, "LC-ωPBE-D3(BJ)": 20.1, "ωB97M-V in C-PCM": 9.9}, "energy_without_thermal_terms_by_ωB97M-V_kJ_per_mol": -72.4, "centre": "Si2", "centre's_charge": 1.74, "centre's_neighbours": [{"atoms": "Si2–O7", "group": "O(Si), which leaves", "length_ang": 1.697, "bond_order": 0.65, "charge": -1.0, "hydrogen_bonds_accepted": 0}, {"atoms": "Si2–C1", "group": "CH₃", "length_ang": 1.878, "bond_order": 0.76, "charge": -0.91, "angle_from_the_leaving_atom": 118}, {"atoms": "Si2–O3", "group": "O(Si)", "length_ang": 1.824, "bond_order": 0.49, "charge": -1.02, "hydrogen_bonds_accepted": 1, "angle_from_the_leaving_atom": 88}, {"atoms": "Si2–O5", "group": "O(Si)", "length_ang": 1.788, "bond_order": 0.52, "charge": -1.03, "hydrogen_bonds_accepted": 0, "angle_from_the_leaving_atom": 90}, {"atoms": "Si2–O9", "group": "OH", "length_ang": 1.708, "bond_order": 0.66, "charge": -0.86, "hydrogen_bonds_accepted": 1, "angle_from_the_leaving_atom": 122}]}, {"point": "saddle 2", "what": "Between the two ends of its descents, Si2–O7 breaks.", "unstable_mode_per_cm": "139i", "that_mode_mostly_changes": ["Si2–O7"], "free_energy_at_25_C_kJ_per_mol": {"ωB97M-V": 30.9, "PBE0-D3(BJ)": 39.2, "r²SCAN-D4": 33.4, "LC-ωPBE-D3(BJ)": 38.0, "ωB97M-V in C-PCM": 29.2}, "energy_without_thermal_terms_by_ωB97M-V_kJ_per_mol": -52.6, "centre": "Si2", "centre's_charge": 1.76, "centre's_neighbours": [{"atoms": "Si2–O7", "group": "O(Si), which leaves", "length_ang": 2.332, "bond_order": 0.21, "charge": -1.02, "hydrogen_bonds_accepted": 2}, {"atoms": "Si2–C1", "group": "CH₃", "length_ang": 1.858, "bond_order": 0.8, "charge": -0.9, "angle_from_the_leaving_atom": 85}, {"atoms": "Si2–O3", "group": "O(Si)", "length_ang": 1.657, "bond_order": 0.68, "charge": -0.99, "hydrogen_bonds_accepted": 0, "angle_from_the_leaving_atom": 81}, {"atoms": "Si2–O5", "group": "O(Si)", "length_ang": 1.704, "bond_order": 0.62, "charge": -1.03, "hydrogen_bonds_accepted": 0, "angle_from_the_leaving_atom": 177}, {"atoms": "Si2–O15", "group": "OH", "length_ang": 1.661, "bond_order": 0.74, "charge": -0.87, "hydrogen_bonds_accepted": 1, "angle_from_the_leaving_atom": 81}]}, {"point": "the products' complex", "molecules": "Si₃CH₁₀O₃ + C₄H₁₂N⁺ + SiH₃O⁻ + 3 H₂O", "free_energy_at_25_C_kJ_per_mol": {"ωB97M-V": -12.0, "PBE0-D3(BJ)": -13.7, "r²SCAN-D4": -13.9, "LC-ωPBE-D3(BJ)": -11.2, "ωB97M-V in C-PCM": -17.7}, "energy_without_thermal_terms_by_ωB97M-V_kJ_per_mol": -80.7, "centre": "Si2", "centre's_charge": 1.81, "centre's_neighbours": [{"atoms": "Si2–O7", "group": "O(Si), which leaves", "length_ang": 3.602, "bond_order": 0, "charge": -1.02, "hydrogen_bonds_accepted": 3}, {"atoms": "Si2–C1", "group": "CH₃", "length_ang": 1.841, "bond_order": 0.81, "charge": -0.93}, {"atoms": "Si2–O3", "group": "O(Si)", "length_ang": 1.641, "bond_order": 0.71, "charge": -1.01, "hydrogen_bonds_accepted": 0}, {"atoms": "Si2–O5", "group": "O(Si)", "length_ang": 1.644, "bond_order": 0.71, "charge": -1.01, "hydrogen_bonds_accepted": 0}, {"atoms": "Si2–O17", "group": "OH", "length_ang": 1.629, "bond_order": 0.79, "charge": -0.92, "hydrogen_bonds_accepted": 1}], "imaginary_modes_counted_as_real_per_cm": ["17i"]}], "barrier": {"at_25_C_kJ_per_mol": {"ωB97M-V": 53.6, "PBE0-D3(BJ)": 59.9, "r²SCAN-D4": 55.2, "LC-ωPBE-D3(BJ)": 58.6}, "range_over_the_methods_kJ_per_mol": 8.3, "that_range_as_percent_of_ωB97M-V's_barrier": 15, "by_ωB97M-V_it_runs": "from the separate reactants to saddle 1", "its_parts_by_ωB97M-V_kJ_per_mol": {"energy_in_a_vacuum": -56.6, "the_continuum": 31.7, "zero_point_energy": 13.5, "thermal_enthalpy": -4.2, "minus_T_times_entropy": 69.1}, "the_same_rise_by_the_structures'_B3LYP-D4_kJ_per_mol": 63.5}, "rates": [{"celsius": 25, "barrier_by_ωB97M-V_kJ_per_mol": 53.6, "log10_of_the_rate_per_second_with_1_mol_per_L_of_etchant_with_its_parts_together": {"ωB97M-V": 3.4, "PBE0-D3(BJ)": 2.3, "r²SCAN-D4": 3.1, "LC-ωPBE-D3(BJ)": 2.5, "ωB97M-V in C-PCM": 3.8}}, {"celsius": 80, "barrier_by_ωB97M-V_kJ_per_mol": 65.8, "log10_of_the_rate_per_second_with_1_mol_per_L_of_etchant_with_its_parts_together": {"ωB97M-V": 3.1, "PBE0-D3(BJ)": 2.2, "r²SCAN-D4": 2.9, "LC-ωPBE-D3(BJ)": 2.4, "ωB97M-V in C-PCM": 3.4}}], "net_reaction": {"about": "That bond's reaction with the neutral reagent, between separate molecules in the continuum with no explicit water, each at 1 mol/L but for water, which is pure. Against eight measured equilibria, ωB97M-V's net reactions are 28 kJ/mol (109%) too favourable for the four in which HF replaces a borate's OH, and 6 (47%) off on average for the rest.", "smiles": "C[Si](O[SiH3])(O[SiH3])O[SiH3] + O >> C[Si](O)(O[SiH3])O[SiH3] + O[SiH3]", "free_energy_at_25_C_kJ_per_mol": {"ωB97M-V": 5.2, "PBE0-D3(BJ)": 6.6, "r²SCAN-D4": 4.5, "LC-ωPBE-D3(BJ)": 8.6, "CCSD(T)": 7.1, "ωB97M-V in C-PCM": 5.9}, "energy_without_thermal_terms_by_ωB97M-V_kJ_per_mol": 21.3}, "starts_in_the_search": 8009, "series": ["Si(OSiH₃)₂R–OSiH₃, in which what changes is the group R on the centre", "Si–OSiH₃, with OSiH₃ or CH₃ on the centre, in which what changes is the number of CH₃ groups on the centre", "Si(OSiH₃)₂(CH₃)–OSiH₃ with each etchant"], "structures_ang": {"the separate cluster": ["C -0.436 2.514 -1.015", "Si -0.142 0.832 -0.345", "O -1.552 0.116 0.077", "Si -2.288 -0.923 1.121", "O 0.814 0.897 0.982", "Si 1.932 0.108 1.898", "O 0.594 -0.116 -1.459", "Si 0.783 -1.652 -2.021", "H 0.515 2.979 -1.320", "H -0.908 3.155 -0.255", "H -1.099 2.469 -1.893", "H -1.984 -0.538 2.520", "H -1.806 -2.304 0.877", "H -3.748 -0.852 0.884", "H 2.375 1.025 2.972", "H 1.325 -1.108 2.493", "H 3.090 -0.284 1.059", "H -0.543 -2.267 -2.273", "H 1.557 -1.586 -3.281", "H 1.519 -2.465 -1.022"], "the reactants' complex": ["C 3.350 -0.242 -1.151", "Si 1.700 -0.828 -1.693", "O 0.973 -1.714 -0.513", "Si 0.077 -3.105 -0.413", "O 1.749 -1.781 -3.014", "Si 2.435 -2.314 -4.409", "O 0.724 0.449 -2.036", "Si -0.589 0.760 -3.001", "O 1.997 1.852 1.998", "C -1.239 0.969 0.757", "N -2.417 0.403 1.491", "C -3.242 1.525 2.046", "C -1.936 -0.466 2.614", "C -3.249 -0.411 0.548", "O 1.425 2.827 -0.373", "O 0.338 2.663 3.841", "O 1.765 -0.755 2.193", "H 3.265 0.379 -0.247", "H 3.821 0.360 -1.943", "H 4.004 -1.099 -0.925", "H -0.309 -3.272 1.005", "H -1.134 -2.986 -1.259", "H 0.887 -4.261 -0.862", "H 2.118 -3.752 -4.564", "H 1.879 -1.554 -5.554", "H 3.905 -2.125 -4.353", "H -1.681 -0.190 -2.684", "H -1.022 2.145 -2.718", "H -0.206 0.623 -4.425", "H 2.899 2.113 2.232", "H -1.612 1.611 -0.049", "H -0.638 1.553 1.460", "H -0.649 0.142 0.353", "H -3.587 2.148 1.213", "H -4.097 1.096 2.583", "H -2.617 2.111 2.729", "H -1.322 0.145 3.286", "H -2.809 -0.863 3.144", "H -1.339 -1.281 2.192", "H -4.105 -0.817 1.099", "H -2.631 -1.223 0.149", "H -3.590 0.240 -0.266", "H 1.198 2.057 -0.921", "H 1.655 2.441 0.536", "H -0.485 2.874 3.376", "H 0.983 2.360 3.112", "H 1.866 0.250 2.105", "H 1.494 -1.057 1.311"], "saddle 1": ["C 2.271 -0.193 -2.828", "Si 1.107 -0.353 -1.391", "O -0.495 -0.486 -1.741", "Si -1.717 0.369 -2.430", "O 1.390 -1.927 -0.848", "Si 0.923 -3.440 -1.246", "O 1.438 0.455 0.000", "Si 2.400 0.494 1.322", "O -0.604 3.406 -0.231", "C -2.740 -1.300 3.227", "N -1.868 -1.143 2.019", "C -2.547 -1.751 0.829", "C -1.625 0.314 1.765", "C -0.560 -1.837 2.250", "O 0.652 2.007 -1.984", "O 1.834 4.232 0.817", "O 2.923 3.125 -1.498", "H 3.102 0.485 -2.579", "H 2.697 -1.173 -3.093", "H 1.761 0.219 -3.710", "H -1.343 0.952 -3.740", "H -2.261 1.410 -1.532", "H -2.799 -0.621 -2.673", "H -0.465 -3.716 -0.798", "H 1.835 -4.403 -0.580", "H 0.988 -3.656 -2.716", "H 3.662 1.212 1.017", "H 1.680 1.199 2.407", "H 2.738 -0.878 1.781", "H -0.156 2.833 -0.959", "H -2.226 -0.854 4.087", "H -3.689 -0.784 3.040", "H -2.912 -2.369 3.397", "H -2.720 -2.814 1.033", "H -3.499 -1.231 0.668", "H -1.891 -1.632 -0.040", "H -0.978 0.414 0.888", "H -2.589 0.803 1.587", "H -1.134 0.743 2.646", "H -0.064 -1.369 3.108", "H -0.759 -2.896 2.454", "H 0.052 -1.735 1.348", "H 0.466 2.192 -2.914", "H -1.154 2.792 0.274", "H 0.915 3.970 0.578", "H 2.353 3.873 0.060", "H 2.036 2.645 -1.711", "H 3.569 2.419 -1.357"], "intermediate 1": ["C 2.261 0.443 -2.447", "Si 1.061 0.428 -1.003", "O 1.081 -1.386 -0.812", "Si 2.111 -2.267 0.095", "O 0.893 2.207 -1.044", "Si -0.278 3.325 -0.995", "O 1.711 0.530 0.561", "Si 2.245 1.822 1.419", "O -0.620 0.305 -1.284", "C -0.239 -0.624 3.359", "N -1.590 -0.639 2.708", "C -2.647 -0.847 3.749", "C -1.646 -1.753 1.706", "C -1.820 0.669 2.014", "O -1.526 0.836 -3.802", "O 0.069 -2.751 -2.977", "O 0.162 -0.881 -5.097", "H 2.618 -0.553 -2.745", "H 3.136 1.063 -2.187", "H 1.789 0.920 -3.321", "H 3.525 -1.820 -0.036", "H 2.047 -3.676 -0.387", "H 1.771 -2.291 1.540", "H -1.277 3.093 0.084", "H -1.031 3.414 -2.280", "H 0.337 4.659 -0.751", "H 3.288 2.597 0.701", "H 1.152 2.739 1.829", "H 2.855 1.274 2.660", "H -0.931 -0.608 -1.193", "H 0.516 -0.483 2.579", "H -0.087 -1.584 3.867", "H -0.209 0.201 4.080", "H -2.461 -1.807 4.246", "H -2.591 -0.025 4.472", "H -3.625 -0.856 3.254", "H -2.634 -1.743 1.231", "H -0.862 -1.590 0.959", "H -1.482 -2.701 2.231", "H -2.812 0.647 1.547", "H -1.763 1.473 2.757", "H -1.048 0.797 1.251", "H -1.212 0.713 -2.871", "H -1.429 1.785 -3.976", "H 0.436 -2.261 -2.202", "H 0.125 -2.113 -3.721", "H 1.048 -0.489 -5.082", "H -0.422 -0.194 -4.688"], "saddle 2": ["C 3.575 -0.350 0.229", "Si 1.773 -0.514 -0.196", "O 1.129 0.673 -1.155", "Si 1.137 1.047 -2.751", "O 1.917 -1.747 -1.364", "Si 1.084 -3.084 -1.789", "O 1.452 1.123 1.432", "Si 1.572 2.670 0.975", "O 2.796 0.210 3.524", "C -2.941 -0.827 0.368", "N -2.977 0.261 -0.662", "C -4.381 0.764 -0.811", "C -2.084 1.388 -0.238", "C -2.499 -0.286 -1.973", "O 0.702 -1.335 0.773", "O 2.165 -2.468 3.010", "O -0.533 0.201 2.837", "H 4.159 -0.404 -0.704", "H 3.878 -1.207 0.852", "H 3.835 0.573 0.759", "H 0.437 2.343 -2.909", "H 2.529 1.176 -3.253", "H 0.434 0.019 -3.557", "H 1.638 -3.586 -3.073", "H 1.217 -4.160 -0.772", "H -0.363 -2.806 -1.981", "H 2.698 2.922 0.027", "H 0.338 3.208 0.330", "H 1.828 3.550 2.159", "H 2.334 0.595 2.719", "H -3.597 -1.641 0.038", "H -3.292 -0.414 1.322", "H -1.909 -1.180 0.463", "H -5.022 -0.073 -1.114", "H -4.390 1.549 -1.576", "H -4.709 1.168 0.154", "H -1.060 1.012 -0.156", "H -2.436 1.766 0.729", "H -2.135 2.176 -0.998", "H -1.487 -0.678 -1.835", "H -2.501 0.524 -2.711", "H -3.177 -1.090 -2.284", "H 0.229 -0.840 1.471", "H -1.375 0.550 2.510", "H 1.652 -2.312 2.195", "H 2.444 -1.557 3.263", "H 0.177 0.722 2.353", "H 3.738 0.368 3.371"], "the products' complex": ["C 2.316 2.381 -0.895", "Si 0.568 1.805 -0.852", "O -0.022 1.872 0.677", "Si -0.954 2.628 1.795", "O -0.369 2.790 -1.776", "Si -1.699 2.962 -2.724", "O -1.732 -0.949 -1.165", "Si -2.972 -0.318 -0.344", "O -0.866 -3.431 -0.731", "C 0.040 -1.307 2.139", "N 1.531 -1.393 2.276", "C 2.074 -0.057 2.689", "C 1.882 -2.416 3.312", "C 2.130 -1.789 0.959", "O 0.532 -0.241 -4.149", "O -1.977 -1.451 -3.762", "O 0.477 0.269 -1.389", "H 2.726 2.317 -1.916", "H 2.389 3.427 -0.558", "H 2.940 1.760 -0.233", "H -1.866 3.600 1.145", "H -0.077 3.346 2.753", "H -1.746 1.615 2.529", "H -1.320 3.739 -3.929", "H -2.747 3.699 -1.978", "H -2.228 1.641 -3.136", "H -2.880 1.170 -0.233", "H -4.285 -0.609 -0.996", "H -3.062 -0.838 1.054", "H -1.216 -3.946 -1.471", "H -0.382 -1.016 3.108", "H -0.192 -0.554 1.380", "H -0.339 -2.289 1.833", "H 3.162 -0.140 2.790", "H 1.620 0.220 3.648", "H 1.812 0.676 1.921", "H 1.443 -2.109 4.269", "H 1.475 -3.384 2.998", "H 2.975 -2.469 3.393", "H 1.841 -1.044 0.209", "H 1.736 -2.774 0.683", "H 3.219 -1.828 1.070", "H 0.648 -0.013 -3.202", "H -0.352 -0.672 -4.152", "H -2.689 -0.890 -4.103", "H -1.939 -1.251 -2.779", "H -0.418 -0.235 -1.272", "H -1.208 -2.504 -0.885"]}, "run_times": ["search by a learned potential (OrbMol-v2) plus a model of solvation (48 atoms): 2,209 s on 32 vCPUs (Intel Xeon).", "convergence of saddles, with the descents to their ends, by B3LYP-D4 in C-PCM water, in PySCF, 2 runs (48 atoms): 2,525 to 3,178 s each on 16 vCPUs (AMD EPYC, Intel Xeon).", "relaxation of the lowest candidates by B3LYP-D4 in C-PCM water, in PySCF, 3 runs (48 atoms): 1,353 to 1,902 s each on 16 vCPUs (AMD EPYC, Intel Xeon).", "vibrations by B3LYP-D4 in C-PCM water, in PySCF, 10 runs (48 atoms): 1,464 to 3,366 s each on 32 vCPUs (AMD EPYC, Intel Xeon).", "search by a learned potential (OrbMol-v2) plus a model of solvation, 3 runs (17 to 28 atoms): 240 to 2,044 s each on 16 vCPUs (AMD EPYC).", "relaxation of the lowest candidates by B3LYP-D4 in C-PCM water, in PySCF, 3 runs (17 to 28 atoms): 146 to 419 s each on 8 vCPUs (AMD EPYC).", "vibrations by B3LYP-D4 in C-PCM water, in PySCF, 3 runs (17 to 28 atoms): 178 to 659 s each on 16 vCPUs (AMD EPYC).", "search by a learned potential (OrbMol-v2) plus a model of solvation, 2 runs (3 to 6 atoms): 10 to 18 s each on 4 vCPUs (AMD EPYC).", "relaxation of the lowest candidates by B3LYP-D4 in C-PCM water, in PySCF, 2 runs (3 to 6 atoms): 17 s each on 4 vCPUs (AMD EPYC).", "vibrations by B3LYP-D4 in C-PCM water, in PySCF, 2 runs (3 to 6 atoms): 7 to 21 s each on 4 vCPUs (AMD EPYC).", "def2-TZVPD single points in PySCF, in four functionals in SMD water, and in ωB97M-V also in C-PCM and a vacuum, 5 runs (48 atoms): 1,193 to 1,763 s each on 16 vCPUs (AMD EPYC, Intel Xeon).", "def2-TZVPD single points in PySCF, in four functionals in SMD water, and in ωB97M-V also in C-PCM and a vacuum, 5 runs (3 to 28 atoms): 18 to 758 s each on 4 vCPUs (AMD EPYC)."]}